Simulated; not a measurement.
{"formula": "CaLa2Cu2O7", "space_group": "I4/mmm", "property": "dielectric response", "method": {"name": "PBEsol+U (U = 7 eV on Cu) perturbation theory, at 0 K", "program": "dft", "known_error": "In our tests of PBEsol on magnetic insulators, nearly all with a U, the electronic permittivity was typically 17% above the measured one (17 crystals, whose mean errors ran from 5 to 40%), and the static one typically 15% off, mostly too high, and at worst by about 43% (19, many measured at room temperature)."}, "notes": ["The remaining notes are on the crystal's structure and ground state.", "r²SCAN can choose the wrong magnetic order, or give one to a crystal that really has none."], "caution": "The crystal's structure or ground state is in some doubt; see the notes after the results.", "structure": {"cell": {"a": 3.813, "c": 20.207}, "sites": [["Ca", "2a", 0, 0, 0], ["La", "4e", 0, 0, 0.1781], ["Cu", "4e", 0, 0, 0.4063], ["O", "2b", 0, 0, 0.5], ["O", "4e", 0, 0, 0.2977], ["O", "8g", 0, 0.5, 0.0979]], "relaxed_in": "r²SCAN", "starting_structure": "a calculated one from the Alexandria database"}, "values": {"static_permittivity": null, "electronic_permittivity": null, "ionic_permittivity": null, "refractive_index": null, "principal_refractive_indices": null, "birefringence": null, "reflectance_below_the_gap": null, "electronic_polarisability_Å3_per_formula_unit": null, "static_permittivity_tensor": null, "electronic_permittivity_tensor": null, "born_charges_e": null, "infrared_active_frequencies_cm-1": null, "permittivity_that_each_adds": null, "other_optical_frequencies_cm-1": null, "highest_polar_longitudinal_frequency_cm-1": null}, "ground_state": {"method": "r²SCAN", "program": "dft", "energy_above_hull_meV_per_atom": 70, "magnetic_order": "antiferromagnetic"}, "notes_on_the_results": {"notes": ["No permittivity is given. In r²SCAN the gap is under 0.3 eV, so the crystal was relaxed again in PBEsol+U, with a U of 7 eV on Cu. These results are for that crystal, and the structure that is given is the one from which it began. The new cell is 0.4% smaller. In PBEsol+U the crystal has no gap, so it screens a steady field completely.", "The remaining notes are on the crystal's structure and ground state.", "Without a U, the gap in r²SCAN of a compound with moments on an open d shell can be several times too narrow."]}, "run_times": {"this_property": ["PBEsol+U single point, 8 runs (24 atoms, spin-polarised): from 8 s (24 k-points, light settings) to 28 s (36 k-points) on 4 vCPUs (Intel Xeon), summing to 2.9 min.", "PBEsol+U single point (24 atoms, 320 k-points, spin-polarised): 20 s on 16 vCPUs (Intel Xeon).", "PBEsol+U search for the lowest filling of the orbitals, 2 runs (24 atoms, 15 k-points, spin-polarised, light settings): 13 to 89 s each on 4 vCPUs (Intel Xeon).", "PBEsol+U relaxation, 2 runs (24 atoms, spin-polarised): 30 s (189 k-points, 5 steps) and 32 s (72 k-points, 7 steps) on 16 vCPUs (Intel Xeon).", "PBEsol+U single point with band energies (24 atoms, 320 k-points, bands at 160 k-points, spin-polarised): 2.0 min on 16 vCPUs (Intel Xeon).", "Together these used 72 vCPU-minutes."]}}